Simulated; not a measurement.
{"formula": "ZrNi2Ir", "space_group": "P4/mmm", "property": "optical response and colour of a metal", "method": {"name": "r²SCAN", "program": "dft", "known_error": "In our tests on 21 metals, its reflectance near 633 nm missed the measured one by 4 percentage points in the median, but by 19 to 28 in copper, TiN and AuAl₂, and in an earlier test by 38 in VN."}, "notes": ["The spectrum is that of independent particles, without local fields or spin–orbit coupling. The free electrons' damping isn't calculated, but taken as 0.1 eV. The transitions between bands are smeared by 0.1 eV, and their lifetimes, which would smooth peaks and dips, are left out.", "A reflectance is a flat surface's at normal incidence, and the colour is that of its mirror reflection in daylight. They and ε are means over polarisations. The film is free-standing and has that mean ε, and the sunlight is AM1.5G. The sphere is far smaller than the wavelength, and a value for a range is a mean over photon energy.", "These are the figures of the magnetic order that is given, and can change much with that order. The plasma energy and colour can be far off if the moments are false.", "The lowest plasmon is taken as the first energy at which ε₁ rises through zero with an ε₂ under 2, or under 5 if that zero is sharp. The strongest peak of energy loss can lie far higher. Over 8 eV ε₁ often grazes zero, so the plasmon can be many eV wide, and another zero could have counted. Its energy hasn't been tested against measurement."], "caution": "The crystal's structure or ground state is in some doubt; see the notes after the results.", "values": {"unscreened_plasma_energy_of_free_electrons_eV": 4.18, "least_unscreened_plasma_energy_over_polarisations_eV": 3.94, "polarisation_of_plasmon_and_onset": "along c", "lowest_plasmon_eV": 8.49, "interband_onset_eV": null, "reflectance_percent": {"450 nm": 66, "550 nm": 62, "633 nm": 59, "650 nm": 59}, "permittivity_at_633_nm": {"ε1": 21, "ε2": 36}, "interband_ε2": {"0.5 eV": 26, "0.75 eV": 26, "1 eV": 24, "1.25 eV": 27, "1.5 eV": 26, "2 eV": 37, "3 eV": 25, "5 eV": 11}, "colour_CIELAB": {"L*": 83, "a*": -1, "b*": -3, "C*": 3}, "sunlight_absorbed_by_an_opaque_piece_percent": 41, "daylight_through_a_10_nm_film_percent": 10, "width_of_hyperbolic_range_eV": 0.0, "absorption_of_a_small_sphere_in_water_um2_per_um3": {"400 to 700 nm": 7.2, "700 to 1350 nm": 3.1}, "mean_interband_ε2_from_800_to_2500_nm": 26}, "structure": {"cell": {"a": 3.808, "c": 3.814}, "sites": [["Zr", "1a", 0, 0, 0], ["Ni", "2e", 0, 0.5, 0.5], ["Ir", "1c", 0.5, 0.5, 0]], "relaxed_in": "r²SCAN", "starting_structure": "a calculated one from the Alexandria database"}, "ground_state": {"method": "r²SCAN", "program": "dft", "energy_above_hull_meV_per_atom": 4, "magnetic_order": "ferromagnetic"}, "notes_on_the_results": {"notes": ["The free electrons' plasma energy is 4.18 eV (3.9 across c and 4.6 along c). The plasmon is given for light polarised along c, where the crystal conducts best. That polarisation's ε₁ first rises through zero at 0.82 eV, but with an ε₂ of 33 that is too damped to count as a plasmon. The lowest zero that is sharp, or has little loss, is the plasmon at 8.49 eV.", "Up to 8 eV, the mean ε₂ of the transitions between bands has a local peak of 45 at 2.5 eV. For light polarised along c, the ε₂ of the transitions between bands is already over 1 at 0.3 eV, the lowest energy that is looked at, so no onset is given. A clear window, in which it stays under 1 just above the plasmon, is looked for only where the plasmon lies under 5 eV.", "At 633 nm, depending on the polarisation, it reflects 58% across c and 61% along c, a contrast of 3 points.", "The absorption of a small sphere of it in water has no strong, clear peak between 0.5 and 5 eV, but rises to 48 μm² per μm³ by 5 eV. The sphere's plasmon needs ε₁ near −3.5 and a small ε₂.", "From 2.18 eV to 2.54 eV, ε₁ is negative for one polarisation and positive for another, and that is the widest of several such stretches. But to count as hyperbolic it has to be larger in size than ε₂ in both, and no such range is 0.05 eV wide. Within that stretch it comes nearest at 2.36 eV, where ε is 19 + 45i across c and −5.7 + 27i along c.", "The remaining notes are on the crystal's structure and ground state.", "DFT often gives a metal weak moments that the real one lacks, so this one's may not be real."]}, "run_times": {"this_property": ["r²SCAN single point with independent-particle optics (4 atoms, 3,718 k-points, 1,859-point k-mesh for the optics, 71 bands, k·p interpolation between the k-points, spin-polarised): 1.8 min on 4 vCPUs (AMD EPYC)."]}}